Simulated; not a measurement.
{"material": "amorphous Si₅₃H₄₇ at 1.778 g/cm³", "family": "covalent amorphous films", "design": {"base": "Si", "second": "H", "second_percent": 47, "third": null, "third_percent": 0, "fourth": null, "fourth_percent": 0, "packing": 87}, "nominal_atomic_percent": {"H": 47.0, "Si": 53.0}, "method": "One cell of this glass, which learned potentials quenched from the melt and DFT then relaxed. One cell's values scatter about the glass's. Springs hindered gas molecules from forming while it was hot, and where there is Si they also hinder any O from bonding to C or H. The density is an input. So fast a quench leaves far more dangling bonds than a real film has, and the composition may really crystallise or unmix. VASP then calculated the cells in r²SCAN+rVV10 at one k-point, without spin. A cell counts as relaxed if no force is over 0.15 eV/Å. A learned potential proposes how the ions follow a strain or a field, and directions in which it slides are pinned. That can leave one cell's modulus a fifth too high. The moduli are Voigt's averages, an upper bound. Neighbours are counted within 0.4 Å of the sum of their covalent radii but not across four-membered rings, and their means are over the atoms other than hydrogen. The mean bond length averages each kind of bond's median, and leaves out bonds to hydrogen. The formation energy is from the elements' crystals and molecules, whose runs had their own cutoff and k-meshes, with no correction. The electrons' responses are plain r²SCAN's. The spectrum is of independent electrons on a finer mesh, with the empty bands raised by HSE06's shift. The index is at 633 nm, from ε∞ in a finite field, with that spectrum's dispersion. A defect's absorption can pull a cell's index below √ε∞.", "check_against_measurements": {"summary": "Against measurements on deposited films, at their measured densities, this method's mean error, and its root-mean-square error in a change, were: Young's modulus 15% high and 31% (9 cases, and 4 with no value); index 31% high and 76% (10 cases, and 7 with no value); dielectric constant κ 4% low and 23% (13 cases, and 1 with no value). Over amorphous materials of all sorts, they were 1% high and 2% for 50 bond lengths, and 1% high and 13% for 53 coordination numbers. The index did no better than predicting no change. No formation energy or thermal conductivity was compared.", "properties": {"Young's modulus": {"bar": "missed, with an error in a change of 31%, against a bar of 22% and 143% for predicting no change", "least_change_taken_as_resolved": "37%"}, "dielectric constant κ": {"bar": "missed, with an error in a change of 23%, against a bar of 15% and 40% for predicting no change", "least_change_taken_as_resolved": "27%"}, "mean bond length": {"bar": "missed, with an error in a change of 2.7% among films, against a bar of 2% and 22% for predicting no change", "least_change_taken_as_resolved": "4%"}, "mean coordination number": {"bar": "missed, with an error in a change of 13% (15% among films), against a bar of 10% and 69% for predicting no change", "least_change_taken_as_resolved": "17%"}}, "failed": {"refractive index": "an error in a change of 76%, against a bar of 3.5% and 18% for predicting no change"}}, "atoms_in_the_cell": {"H": 70, "Si": 79}, "density_g_per_cm3": 1.778, "youngs_modulus_gpa": 52.561, "mean_coordination": 3.975, "mean_bond_length_angstrom": 2.349, "formation_energy_ev_per_atom": 0.181, "pressure_gpa": 0.685, "bulk_modulus_gpa": 34.166, "shear_modulus_gpa": 21.132, "failures": [], "structure_from_the_learned_potential": {"cubic_cell_side_angstrom": 12.883, "positions_angstrom": {"H": [[1.496, 2.976, 8.752], [6.055, 2.132, 4.229], [12.725, 5.909, 10.378], [12.765, 0.717, 2.384], [10.302, 9.414, 1.566], [3.431, 9.795, 5.018], [1.064, 8.585, 10.372], [5.84, 5.536, 6.448], [4.199, 8.56, 0.24], [1.473, 12.527, 1.702], [3.723, 8.97, 9.515], [5.562, 0.353, 1.467], [6.141, 9.357, 1.251], [9.2, 4.673, 5.22], [5.719, 12.628, 3.703], [1.733, 7.39, 8.53], [9.676, 0.983, 3.045], [7.905, 10.305, 9.923], [5.327, 4.297, 8.349], [11.018, 4.948, 2.559], [11.657, 4.535, 6.779], [1.941, 10.196, 6.732], [3.826, 6.375, 12.439], [3.627, 0.575, 0.327], [12.7, 4.176, 8.839], [2.98, 8.267, 2.965], [3.828, 12.526, 6.812], [9.196, 10.091, 11.955], [2.618, 5.763, 10.459], [2.092, 10.278, 1.48], [10.07, 2.975, 4.237], [3.693, 0.757, 9.488], [4.329, 2.622, 3.069], [2.229, 5.034, 7.93], [4.504, 2.9, 5.39], [11.874, 10.403, 3.647], [8.788, 1.197, 5.237], [10.764, 2.734, 1.769], [1.597, 10.756, 10.781], [8.64, 11.331, 3.409], [1.549, 3.654, 0.504], [7.167, 3.618, 6.742], [1.479, 1.547, 0.055], [12.7, 8.287, 1.591], [7.289, 8.58, 4.085], [3.808, 3.099, 9.637], [4.627, 11.054, 2.271], [1.543, 0.299, 7.154], [8.31, 8.646, 7.931], [11.204, 0.746, 1.109], [2.506, 9.373, 12.122], [10.625, 11.95, 2.642], [6.672, 12.708, 5.805], [9.636, 6.176, 7.478], [10.039, 8.423, 5.091], [3.705, 7.129, 6.411], [5.086, 6.335, 9.755], [11.917, 5.271, 4.606], [12.317, 1.869, 12.254], [5.689, 10.409, 11.829], [12.736, 2.483, 7.437], [8.885, 10.305, 5.493], [2.845, 11.85, 3.54], [12.099, 11.296, 11.474], [10.176, 2.005, 12.704], [2.34, 3.589, 10.876], [1.177, 10.525, 4.49], [4.709, 4.296, 0.9], [10.561, 2.48, 6.469], [4.028, 4.262, 11.502]], "Si": [[3.136, 6.792, 3.176], [8.412, 4.874, 0.884], [2.745, 6.489, 5.457], [1.714, 11.394, 9.44], [6.246, 2.18, 12.153], [0.369, 7.296, 7.937], [11.347, 11.719, 4.093], [12.203, 5.55, 9.028], [2.293, 0.226, 4.098], [2.022, 4.527, 6.529], [0.699, 7.556, 5.656], [6.755, 6.646, 6.057], [4.637, 2.985, 8.428], [7.876, 3.773, 11.729], [9.925, 11.296, 5.865], [2.756, 2.005, 0.633], [7.766, 10.629, 2.416], [12.222, 6.6, 3.999], [7.068, 4.914, 2.804], [8.834, 7.077, 0.331], [11.76, 4.828, 12.384], [4.951, 11.421, 11.023], [6.526, 6.721, 9.74], [10.898, 7.064, 12.082], [7.74, 3.09, 8.015], [1.487, 8.355, 11.769], [2.475, 6.283, 11.84], [6.974, 2.582, 3.154], [10.331, 12.349, 9.631], [12.213, 10.891, 0.023], [6.897, 8.18, 7.868], [10.56, 4.152, 1.39], [8.425, 5.789, 4.612], [12.427, 8.566, 0.151], [5.647, 11.189, 3.346], [3.12, 12.344, 12.154], [12.387, 2.779, 4.307], [7.087, 7.734, 11.797], [9.139, 12.634, 7.575], [1.447, 2.652, 10.188], [6.268, 1.348, 8.582], [12.745, 3.582, 6.435], [12.248, 2.835, 11.115], [9.301, 1.964, 11.507], [10.173, 7.97, 10.017], [9.111, 8.667, 2.081], [3.491, 2.742, 6.469], [8.31, 12.231, 0.749], [12.296, 11.193, 8.92], [5.555, 8.135, 0.642], [9.739, 2.033, 7.623], [6.806, 1.155, 1.273], [6.802, 12.372, 7.251], [0.872, 9.837, 5.764], [8.486, 9.335, 10.891], [5.39, 6.619, 2.493], [9.036, 1.935, 3.977], [10.748, 1.793, 9.702], [2.418, 0.559, 10.245], [5.952, 7.952, 4.361], [5.62, 10.238, 7.392], [2.756, 0.556, 6.329], [1.349, 3.705, 3.482], [10.612, 12.278, 1.084], [7.93, 4.815, 9.621], [11.765, 10.36, 6.837], [4.91, 9.871, 5.134], [4.377, 3.399, 12.639], [0.005, 0.576, 3.856], [3.934, 10.393, 9.098], [9.966, 7.477, 3.94], [6.406, 0.368, 10.663], [2.936, 2.134, 2.914], [8.571, 12.636, 11.329], [11.819, 8.952, 8.715], [1.525, 11.425, 0.724], [9.886, 5.943, 8.934], [1.037, 5.081, 0.329], [1.109, 5.805, 2.546]]}}, "structure_relaxed_by_dft": {"cubic_cell_side_angstrom": 12.883, "positions_angstrom": {"H": [[1.662, 3.149, 8.818], [5.94, 2.061, 4.177], [12.68, 5.99, 10.368], [0.024, 0.646, 2.373], [10.304, 9.4, 1.506], [3.413, 9.79, 4.949], [0.957, 8.583, 10.342], [5.762, 5.516, 6.363], [4.155, 8.602, 0.224], [1.648, 12.398, 1.841], [3.674, 8.946, 9.485], [5.599, 0.289, 1.367], [6.173, 9.343, 1.18], [9.194, 4.68, 5.201], [5.781, 12.634, 3.648], [1.724, 7.458, 8.509], [9.539, 0.919, 3.165], [7.867, 10.32, 9.849], [5.45, 4.279, 8.406], [10.886, 5.043, 2.494], [11.739, 4.46, 6.801], [1.93, 10.13, 6.763], [3.715, 6.398, 12.496], [3.696, 0.505, 0.402], [12.674, 4.179, 8.878], [2.945, 8.301, 2.896], [3.816, 12.557, 6.969], [9.102, 10.088, 11.946], [2.567, 5.695, 10.473], [2.179, 10.134, 1.393], [9.872, 2.999, 4.263], [3.744, 0.75, 9.505], [4.346, 2.725, 3.184], [2.177, 5.107, 7.8], [4.64, 2.808, 5.576], [11.856, 10.409, 3.565], [8.566, 1.242, 5.323], [10.688, 2.75, 1.773], [1.643, 10.746, 10.784], [8.653, 11.318, 3.399], [1.378, 3.625, 0.431], [7.171, 3.559, 6.705], [1.542, 1.542, 0.205], [12.704, 8.278, 1.587], [7.303, 8.562, 4.031], [4.0, 3.096, 9.821], [4.639, 11.059, 2.21], [1.515, 0.338, 7.269], [8.315, 8.633, 7.797], [11.258, 0.835, 1.105], [2.469, 9.325, 12.069], [10.605, 12.078, 2.715], [6.701, 12.675, 5.757], [9.597, 6.23, 7.444], [10.012, 8.404, 5.065], [3.681, 7.321, 6.382], [5.057, 6.324, 9.621], [11.809, 5.254, 4.636], [12.348, 1.908, 12.25], [5.704, 10.372, 11.778], [12.825, 2.454, 7.504], [8.931, 10.3, 5.415], [3.011, 11.894, 3.684], [12.151, 11.424, 11.58], [10.182, 2.068, 12.651], [2.427, 3.494, 11.057], [1.184, 10.569, 4.514], [4.85, 4.175, 1.022], [10.631, 2.382, 6.403], [4.054, 4.309, 11.665]], "Si": [[3.086, 6.825, 3.146], [8.334, 4.867, 0.847], [2.798, 6.543, 5.447], [1.732, 11.426, 9.456], [6.221, 2.161, 12.102], [0.373, 7.291, 7.895], [11.458, 11.753, 4.092], [12.2, 5.566, 9.01], [2.358, 0.238, 4.214], [2.053, 4.52, 6.38], [0.695, 7.523, 5.607], [6.711, 6.611, 5.997], [4.699, 2.996, 8.526], [7.838, 3.779, 11.675], [9.952, 11.311, 5.805], [2.835, 1.911, 0.825], [7.792, 10.634, 2.375], [12.201, 6.542, 3.976], [7.006, 4.906, 2.784], [8.757, 7.08, 0.292], [11.686, 4.848, 12.343], [4.939, 11.386, 10.991], [6.5, 6.709, 9.644], [10.841, 7.092, 12.079], [7.789, 3.061, 7.974], [1.419, 8.331, 11.729], [2.386, 6.242, 11.847], [6.86, 2.561, 3.126], [10.357, 12.343, 9.632], [12.269, 10.945, 0.111], [6.89, 8.179, 7.781], [10.485, 4.16, 1.358], [8.407, 5.778, 4.574], [12.386, 8.595, 0.161], [5.667, 11.193, 3.285], [3.141, 12.342, 12.158], [12.24, 2.794, 4.253], [7.02, 7.734, 11.718], [9.156, 12.605, 7.558], [1.515, 2.704, 10.219], [6.303, 1.319, 8.555], [12.795, 3.467, 6.394], [12.277, 2.858, 11.091], [9.31, 2.008, 11.448], [10.143, 7.99, 10.004], [9.107, 8.664, 2.036], [3.532, 2.765, 6.578], [8.362, 12.276, 0.762], [12.328, 11.189, 8.901], [5.515, 8.137, 0.596], [9.797, 2.003, 7.577], [6.808, 1.162, 1.232], [6.805, 12.344, 7.212], [0.874, 9.814, 5.755], [8.424, 9.35, 10.84], [5.335, 6.624, 2.451], [8.882, 1.925, 4.037], [10.793, 1.787, 9.668], [2.452, 0.586, 10.253], [5.95, 7.955, 4.303], [5.588, 10.231, 7.345], [2.745, 0.589, 6.461], [1.43, 3.734, 3.816], [10.668, 12.361, 1.152], [7.939, 4.819, 9.565], [11.753, 10.341, 6.822], [4.89, 9.87, 5.066], [4.366, 3.355, 12.749], [0.1, 0.653, 3.865], [3.902, 10.37, 9.072], [9.963, 7.464, 3.9], [6.415, 0.324, 10.637], [2.966, 2.199, 3.085], [8.587, 12.668, 11.335], [11.816, 8.946, 8.708], [1.619, 11.37, 0.78], [9.885, 5.969, 8.892], [0.946, 5.051, 0.348], [1.101, 5.698, 2.585]]}}, "run_times": ["melt and quenches on learned NEPs in LAMMPS, and an anneal on PET-MAD-S 1.6, 6 runs (149 atoms): 4,325 to 11,010 s each on 4 vCPUs (AMD EPYC, Intel Xeon).", "r²SCAN+rVV10 relaxation in VASP, 6 runs (149 atoms): 244 to 757 s each on 16 vCPUs (AMD EPYC, Intel Xeon).", "r²SCAN response to a field in VASP, 4 runs (149 atoms): 1,139 to 1,636 s each on 16 vCPUs (AMD EPYC).", "r²SCAN+rVV10 force constants in VASP, 4 runs (149 atoms): 489 to 907 s each on 16 vCPUs (AMD EPYC).", "r²SCAN+rVV10 elastic constants in VASP, 6 runs (149 atoms): 583 to 928 s each on 16 vCPUs (AMD EPYC, Intel Xeon).", "HSE06 levels in VASP, 4 runs (149 atoms): 64 to 101 s each on 16 vCPUs (AMD EPYC, Intel Xeon).", "r²SCAN optical spectrum in VASP, 4 runs (149 atoms): 318 to 424 s each on 16 vCPUs (AMD EPYC, Intel Xeon)."]}